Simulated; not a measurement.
{"formula": "Ti6VTe2", "space_group": "P-62m", "property": "a calculation that gave no result", "of": {"calculation": "magnetocrystalline anisotropy", "settings": {"functional": "r2SCAN", "self-consistent": false}}, "method": {"name": "magnetocrystalline anisotropy, for the crystal as relaxed in r²SCAN", "program": "dft"}, "notes": ["The remaining notes are on the crystal's structure and ground state.", "r²SCAN can give a metal moments that are too large, or that the real one lacks, and can choose the wrong order."], "caution": "The crystal's structure or ground state is in some doubt; see the notes after the results.", "structure": {"cell": {"a": 7.273, "c": 3.535}, "sites": [["Ti", "3f", 0.3953, 0, 0], ["Ti", "3g", 0.7548, 0, 0.5], ["V", "1a", 0, 0, 0], ["Te", "2d", "1/3", "2/3", 0.5]], "relaxed_in": "r²SCAN", "starting_structure": "a calculated one from the Alexandria database"}, "ground_state": {"method": "r²SCAN", "program": "dft", "energy_above_hull_meV_per_atom": 67, "magnetic_order": "ferromagnetic", "kind_of_order_is_decided_in_this_method": false}, "notes_on_the_results": {"notes": ["The anisotropy is not settled, since the spins' response to spin–orbit coupling could not be solved.", "The remaining notes are on the crystal's structure and ground state.", "The magnetic order is undecided, since the lowest states are too close to rank with confidence."]}, "run_times": {"this_calculation": ["r²SCAN single point with force-theorem magnetic anisotropy, stopped by an error (9 atoms, 275 k-points, spin-polarised): 58 s on 16 vCPUs (AMD EPYC)."]}}